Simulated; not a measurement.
{"formula": "AgSnGeO5", "space_group": "C2/c", "property": "infrared spectrum", "method": {"name": "r²SCAN, from the harmonic vibrations at Γ and the Born charges, with those charges from Berry phases, and with the electronic permittivity in HSE06", "program": "dft", "known_error": "In our tests of r²SCAN on 200 measured infrared and Raman lines of 41 crystals, half of the frequencies were within 1.6% and nine in ten within 7%, soft ones worst, but no intensity was compared with a measurement; none of those tests was on a magnet."}, "notes": ["In our tests HSE06's electronic permittivity was 5% below the measured one in MnO, and 7 to 25% below PBEsol+U's in four oxides.", "By symmetry, the optical modes are 9Ag + 12Bg, seen in Raman spectra alone; and 11Au + 13Bu, seen in infrared spectra alone.", "Only a few kinds of bond are examined in naming a mode's motion, so it may also stretch others.", "The lines are at their harmonic, transverse frequencies, and a negative one is imaginary. Stability away from Γ wasn't calculated. Intensities are areas, averaged over directions and for a mole of the formula as it's written. A relative one has the largest as 100, and is null where symmetry forbids the line. Brackets give the direction of the field that is absorbed. Only the main shares of the kinetic energy are given.", "The values leave out spin–orbit coupling.", "The remaining notes are on the crystal's structure and ground state.", "r²SCAN can choose the wrong magnetic order, or give one to a crystal that really has none."], "caution": "Some of these results are doubtful; see the notes after them.", "values": {"infrared_active_lines": 24, "strongest_line_cm-1": null, "as_calculated_for_the_unstable_structure": {"strongest_line_cm-1": 494, "its_intensity_km_per_mol": 839, "total_intensity_km_per_mol": 5449, "highest_polar_longitudinal_frequency_cm-1": 851, "lines": [{"frequency_cm-1": -101, "symmetry": "Bg", "relative_intensity": null, "raman_active": true, "kinetic_energy": "O 59%, Ag 32%"}, {"frequency_cm-1": -66, "symmetry": "Bu (⊥ b)", "relative_intensity": 21, "raman_active": false, "kinetic_energy": "O 51%, Ag 39%"}, {"frequency_cm-1": 70, "symmetry": "Bg", "relative_intensity": null, "raman_active": true, "kinetic_energy": "Ag 88%"}, {"frequency_cm-1": 108, "symmetry": "Bu (⊥ b)", "relative_intensity": 8, "raman_active": false, "kinetic_energy": "Ag 41%, Sn 33%, O 25%"}, {"frequency_cm-1": 128, "symmetry": "Au (∥ b)", "relative_intensity": 2, "raman_active": false, "kinetic_energy": "Sn 42%, Ag 31%, O 17%"}, {"frequency_cm-1": 130, "symmetry": "Ag", "relative_intensity": null, "raman_active": true, "kinetic_energy": "Ag 72%, O 16%"}, {"frequency_cm-1": 136, "symmetry": "Bu (⊥ b)", "relative_intensity": 1, "raman_active": false, "kinetic_energy": "Sn 63%"}, {"frequency_cm-1": 141, "symmetry": "Bg", "relative_intensity": null, "raman_active": true, "kinetic_energy": "O 58%, Ge 30%"}, {"frequency_cm-1": 157, "symmetry": "Bg", "relative_intensity": null, "raman_active": true, "kinetic_energy": "O 42%, Ag 31%, Ge 27%"}, {"frequency_cm-1": 166, "symmetry": "Bu (⊥ b)", "relative_intensity": 3, "raman_active": false, "kinetic_energy": "O 41%, Ge 30%, Sn 21%"}, {"frequency_cm-1": 175, "symmetry": "Ag", "relative_intensity": null, "raman_active": true, "kinetic_energy": "O 44%, Ge 36%, Ag 20%", "motion": "shifts GeO₄ groups"}, {"frequency_cm-1": 177, "symmetry": "Au (∥ b)", "relative_intensity": 4, "raman_active": false, "kinetic_energy": "Sn 51%, O 27%, Ag 19%"}, {"frequency_cm-1": 188, "symmetry": "Bu (⊥ b)", "relative_intensity": 20, "raman_active": false, "kinetic_energy": "O 53%, Sn 26%, Ag 19%"}, {"frequency_cm-1": 225, "symmetry": "Au (∥ b)", "relative_intensity": 37, "raman_active": false, "kinetic_energy": "O 80%, Sn 18%"}, {"frequency_cm-1": 226, "symmetry": "Bu (⊥ b)", "relative_intensity": 11, "raman_active": false, "kinetic_energy": "O 57%, Ge 32%"}, {"frequency_cm-1": 226, "symmetry": "Bg", "relative_intensity": null, "raman_active": true, "kinetic_energy": "O 47%, Ge 33%, Ag 20%"}, {"frequency_cm-1": 244, "symmetry": "Au (∥ b)", "relative_intensity": 8, "raman_active": false, "kinetic_energy": "Sn 64%, O 19%, Ag 17%"}, {"frequency_cm-1": 253, "symmetry": "Bu (⊥ b)", "relative_intensity": 11, "raman_active": false, "kinetic_energy": "O 59%, Sn 32%"}, {"frequency_cm-1": 257, "symmetry": "Ag", "relative_intensity": null, "raman_active": true, "kinetic_energy": "O 90%", "motion": "bends GeO₄ groups"}, {"frequency_cm-1": 262, "symmetry": "Bg", "relative_intensity": null, "raman_active": true, "kinetic_energy": "O 47%, Ge 42%"}, {"frequency_cm-1": 265, "symmetry": "Au (∥ b)", "relative_intensity": 0, "raman_active": false, "kinetic_energy": "Sn 45%, O 28%, Ge 26%"}, {"frequency_cm-1": 285, "symmetry": "Bg", "relative_intensity": null, "raman_active": true, "kinetic_energy": "O 86%", "motion": "turns GeO₄ groups"}, {"frequency_cm-1": 298, "symmetry": "Ag", "relative_intensity": null, "raman_active": true, "kinetic_energy": "O 81%, Ge 18%", "motion": "bends GeO₄ groups"}, {"frequency_cm-1": 301, "symmetry": "Bu (⊥ b)", "relative_intensity": 17, "raman_active": false, "kinetic_energy": "O 36%, Ge 27%, Sn 26%"}, {"frequency_cm-1": 322, "symmetry": "Au (∥ b)", "relative_intensity": 1, "raman_active": false, "kinetic_energy": "O 71%, Sn 16%", "motion": "bends GeO₄ groups"}, {"frequency_cm-1": 410, "symmetry": "Au (∥ b)", "relative_intensity": 35, "raman_active": false, "kinetic_energy": "O 70%, Sn 18%"}, {"frequency_cm-1": 412, "symmetry": "Ag", "relative_intensity": null, "raman_active": true, "kinetic_energy": "O 87%", "motion": "bends GeO₄ groups"}, {"frequency_cm-1": 431, "symmetry": "Bu (⊥ b)", "relative_intensity": 54, "raman_active": false, "kinetic_energy": "O 67%, Ge 18%"}, {"frequency_cm-1": 441, "symmetry": "Bg", "relative_intensity": null, "raman_active": true, "kinetic_energy": "O 85%", "motion": "bends GeO₄ groups"}, {"frequency_cm-1": 451, "symmetry": "Ag", "relative_intensity": null, "raman_active": true, "kinetic_energy": "O 97%", "motion": "stretches Ag–O"}, {"frequency_cm-1": 461, "symmetry": "Au (∥ b)", "relative_intensity": 39, "raman_active": false, "kinetic_energy": "O 88%", "motion": "stretches Ag–O and Sn–O"}, {"frequency_cm-1": 494, "symmetry": "Bu (⊥ b)", "relative_intensity": 100, "raman_active": false, "kinetic_energy": "O 86%", "motion": "stretches Ag–O and Sn–O"}, {"frequency_cm-1": 498, "symmetry": "Bg", "relative_intensity": null, "raman_active": true, "kinetic_energy": "O 93%", "motion": "stretches Ag–O and Sn–O"}, {"frequency_cm-1": 534, "symmetry": "Ag", "relative_intensity": null, "raman_active": true, "kinetic_energy": "O 98%", "motion": "stretches Ag–O"}, {"frequency_cm-1": 545, "symmetry": "Au (∥ b)", "relative_intensity": 4, "raman_active": false, "kinetic_energy": "O 95%", "motion": "stretches Ag–O"}, {"frequency_cm-1": 609, "symmetry": "Bg", "relative_intensity": null, "raman_active": true, "kinetic_energy": "O 97%", "motion": "stretches Sn–O"}, {"frequency_cm-1": 645, "symmetry": "Bu (⊥ b)", "relative_intensity": 56, "raman_active": false, "kinetic_energy": "O 93%", "motion": "stretches Sn–O"}, {"frequency_cm-1": 698, "symmetry": "Bg", "relative_intensity": null, "raman_active": true, "kinetic_energy": "O 89%", "motion": "stretches Ge–O antisymmetrically"}, {"frequency_cm-1": 701, "symmetry": "Bu (⊥ b)", "relative_intensity": 64, "raman_active": false, "kinetic_energy": "O 89%", "motion": "stretches Ge–O antisymmetrically"}, {"frequency_cm-1": 718, "symmetry": "Ag", "relative_intensity": null, "raman_active": true, "kinetic_energy": "O 87%", "motion": "stretches Ge–O antisymmetrically"}, {"frequency_cm-1": 723, "symmetry": "Au (∥ b)", "relative_intensity": 70, "raman_active": false, "kinetic_energy": "O 88%", "motion": "stretches Ge–O antisymmetrically"}, {"frequency_cm-1": 793, "symmetry": "Bu (⊥ b)", "relative_intensity": 67, "raman_active": false, "kinetic_energy": "O 88%", "motion": "stretches Ge–O antisymmetrically"}, {"frequency_cm-1": 816, "symmetry": "Bg", "relative_intensity": null, "raman_active": true, "kinetic_energy": "O 89%", "motion": "stretches Ge–O antisymmetrically"}, {"frequency_cm-1": 830, "symmetry": "Ag", "relative_intensity": null, "raman_active": true, "kinetic_energy": "O 98%", "motion": "stretches Ge–O"}, {"frequency_cm-1": 837, "symmetry": "Au (∥ b)", "relative_intensity": 14, "raman_active": false, "kinetic_energy": "O 96%", "motion": "stretches Ge–O"}]}}, "structure": {"cell": {"a": 6.484, "b": 9.037, "c": 7.499, "beta": 113.47}, "sites": [["Ag", "4e", 0, 0.3231, 0.25], ["Sn", "4a", 0, 0, 0], ["Ge", "4e", 0, 0.6863, 0.25], ["O", "4e", 0, 0.0886, 0.25], ["O", "8f", 0.1372, 0.1957, 0.6425], ["O", "8f", 0.1783, 0.4298, 0.9305]], "relaxed_in": "r²SCAN", "starting_structure": "a calculated one from the Alexandria database"}, "ground_state": {"method": "r²SCAN", "program": "dft", "energy_above_hull_meV_per_atom": 62, "magnetic_order": "antiferromagnetic"}, "notes_on_the_results": {"notes": ["No line or strength counts as a value, since the structure is unstable.", "The Born charges, as means over directions and each element's atoms, are 2.18 for Ag, 4.58 for Sn, 3.54 for Ge and −2.06 for O. A line's dipole needn't follow from the mean Born charges, since their principal values run from 1.34 to 3.26 for Ag, from 3.24 to 5.51 for Sn, from 2.76 to 4.03 for Ge and from −2.98 to −1.18 for O.", "An imaginary frequency means that in r²SCAN the crystal would distort along that vibration. Moving the atoms along the vibration at 101i cm⁻¹ would lower the space group to P-1.", "The remaining notes are on the crystal's structure and ground state.", "Without a U, the gap in r²SCAN of a compound with moments on an open d shell can be several times too narrow."]}, "run_times": {"this_property": ["r²SCAN finite-difference Γ-point phonons with their ground state (32 atoms, 60 k-points, spin-polarised): 25 min on 16 vCPUs (Intel Xeon).", "r²SCAN single point with Berry-phase polarisation, 25 runs (32 atoms, 120 k-points, spin-polarised): 36 s to 5.7 min each on 16 vCPUs (Intel Xeon), summing to 57 min.", "HSE06 single point (32 atoms, 20 k-points, spin-polarised): 89 s on 16 vCPUs (Intel Xeon).", "HSE06 DFPT permittivity and Born charges with their ground state (32 atoms, 20 k-points, further k-points of its own for the field's response, spin-polarised): 15 min on 32 vCPUs (Intel Xeon).", "Together these used 30 vCPU-hours."]}}